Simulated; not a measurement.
{"material": "Nb₂AlC on 6H-SiC(000-1)", "family": "contacts to silicon carbide", "design": {"semiconductor": "6H-SiC", "face": "(000-1)", "contact": "Nb2AlC"}, "name": "Nb₂AlC on 6H-SiC(000-1)", "semiconductor": "6H-SiC", "semiconductor_face": "(000-1)", "contact": "Nb2AlC", "contact_structure": "MAX phase", "contact_space_group": "P6_3/mmc", "spin": "none, so any magnetic order is left out", "terminating_element": null, "segregated_element": null, "method": "Periodic cells of alternating semiconductor and contact, each with two interfaces and its own orientation of the contact, which takes the strain. The learned potential PET-MAD chose each cell's endings and arrangement. Our DFT code then relaxed all but the semiconductor's middle in r²SCAN (PAW, 480 eV). A barrier joins r²SCAN's Fermi level to the bulk's HSE06 band edges through the electrostatic potential in that middle, with spin–orbit coupling in the valence edge. It is the named face's, and the interface energy is the mean of that face's and the opposite one's. The interface energy is against the bulk semiconductor and the strained contact, whose strain energy is the learned potential's, at the chemical potentials given, which are in the middle of any range that is left free, and against the pure element for any added atoms. That with no reservoir has each cell at the potentials that favour it least, of those that the two crystals allow. A relaxation has settled once its forces are under 0.12 eV/Å and the next step promises under 0.03 eV, or once they are under 0.35 eV/Å and two steps have gained under 0.03 eV.", "check_against_measurements": {"summary": "This method failed its comparison with measurements on such contacts. Against 8 published barriers of cleanly laid or reacted contacts on bare 6H-SiC, it was 0.39 eV off (root mean square), and 0.18 eV too high on average. Seven more, on oxygen-covered 3C-SiC, were 0.71 eV too low. Over all 15, the difference between two contacts was 0.51 eV off, which is worse than the 0.41 eV of predicting none, and had the right sign in only 12 of 23 pairs that differ by 0.2 eV or more. Most compounds, and interface energies, are unchecked. The calculated gaps are 0.11 to 0.14 eV under the measured ones in Hara's thesis (Kyoto University). So these values are this method's, and aren't known to be a real contact's.", "properties": {}}, "notes": ["with one cell, the barrier is that of the arrangement found, and another search could give a different one", "on this polar face the barrier is rough, as the potential's slope in the semiconductor's middle is followed in a straight line to the face", "every interface is clean and at 0 K; the search lets the outer 3 to 4 Å of each crystal mix, which for a reactive metal can take up most or all of the contact, as that may be only 11 Å thick", "the search is short and can miss the lowest arrangement, and the barriers have no image lowering or band bending", "the k-mesh is shifted to leave out the zone's centre, so states at a band's very edge aren't sampled; a negative barrier means that the Fermi level lies in the band, and its size is rough", "VASP supplied the band edges' small steps from the k-mesh to the true extrema, and the spin–orbit shift", "the search could add or remove outer atoms, so the element that meets the contact needn't be the one that usually ends this face"], "electron_barrier_eV": 0.36, "hole_barrier_eV": 2.55, "hse06_band_gap_eV": 2.91, "interface_energy_J_per_m2": 0.5, "interface_energy_with_no_reservoir_J_per_m2": 1.54, "values_are": "means over the cells", "cells_without_a_result": 0, "barrier_standard_error_eV": 0.27, "barrier_standard_error_is": "from the 0.27 eV by which such a contact's cells usually scatter", "chemical_potentials_against_the_elements_eV": {"Si": -0.36, "C": -0.36, "Nb": -0.54, "Al": -1.07}, "cells": [{"contact_face": "(0001)", "contact_strains_percent": [-0.9, -0.9], "area_angstrom2": 24.6, "formula": "C39Al9Nb24Si27", "electron_barrier_eV": 0.36, "hole_barrier_eV": 2.55, "interface_energy_J_per_m2": 0.5, "rough_electron_barrier_at_the_opposite_face_eV": 0.21, "k_mesh": [6, 6, 1], "largest_force_eV_per_angstrom": 0.098, "relaxation_settled": true, "thickest_mixed_layer_angstrom": 0.0, "contact_atoms": 45, "contact_atoms_over_3.6_angstrom_from_the_semiconductors": 36, "structure_from_the_learned_potential": {"lattice_angstrom": [[4.615, 2.664, 0.0], [-4.615, 2.664, 0.0], [-1.541, 0.868, 48.163]], "species": ["Nb", "Nb", "Nb", "C", "C", "C", "Nb", "Nb", "Nb", "Si", "Si", "Si", "C", "C", "C", "Si", "Si", "Si", "C", "C", "C", "Si", "Si", "Si", "C", "C", "C", "Si", "Si", "Si", "C", "C", "C", "Si", "Si", "Si", "C", "C", "C", "Si", "Si", "Si", "C", "C", "C", "Si", "Si", "Si", "C", "C", "C", "Si", "Si", "Si", "C", "C", "C", "Si", "Si", "Si", "C", "C", "C", "Nb", "Nb", "Nb", "C", "C", "C", "Nb", "Nb", "Nb", "Al", "Al", "Al", "Nb", "Nb", "Nb", "C", "C", "C", "Nb", "Nb", "Nb", "Al", "Al", "Al", "Nb", "Nb", "Nb", "C", "C", "C", "Nb", "Nb", "Nb", "Al", "Al", "Al"], "cartesian_positions_angstrom": [[0.001, 1.782, -14.901], [1.539, 4.446, -14.901], [-1.538, 4.446, -14.901], [-1.539, 2.669, -13.668], [4.614, 2.669, -13.668], [1.538, 2.669, -13.668], [-1.538, 0.894, -12.39], [1.539, 0.894, -12.39], [0.001, 3.559, -12.39], [1.536, 4.442, -10.347], [-0.002, 1.778, -10.347], [-1.54, 4.443, -10.347], [3.075, 3.554, -9.763], [1.536, 0.889, -9.763], [-0.002, 3.554, -9.763], [3.077, 3.554, -7.858], [1.538, 0.89, -7.858], [-0.001, 3.554, -7.858], [-1.539, 2.666, -7.258], [0.0, 0.001, -7.259], [1.539, 2.666, -7.259], [-1.537, 2.665, -5.345], [0.001, 0.001, -5.346], [1.539, 2.665, -5.346], [1.54, 0.888, -4.729], [-1.538, 0.888, -4.729], [0.001, 3.553, -4.729], [1.538, 0.888, -2.831], [-1.538, 0.888, -2.831], [0.0, 3.553, -2.831], [0.0, 1.776, -2.204], [1.538, 4.441, -2.204], [-1.538, 4.441, -2.204], [0.0, 1.776, -0.317], [1.538, 4.441, -0.317], [-1.538, 4.441, -0.317], [-1.538, 2.664, 0.307], [0.0, 0.0, 0.307], [1.538, 2.664, 0.307], [-1.538, 2.664, 2.2], [0.0, 0.0, 2.2], [1.538, 2.664, 2.2], [0.0, 1.776, 2.831], [1.538, 4.441, 2.831], [-1.538, 4.441, 2.831], [-0.0, 1.774, 4.712], [1.538, 4.439, 4.712], [-1.538, 4.439, 4.712], [1.538, 0.886, 5.349], [-1.538, 0.886, 5.348], [0.0, 3.551, 5.349], [-0.0, 3.55, 7.22], [1.538, 0.886, 7.22], [-1.539, 0.886, 7.22], [-0.001, -0.003, 7.861], [1.538, 2.662, 7.86], [-1.539, 2.662, 7.86], [-4.614, 2.661, 9.738], [-1.537, 2.661, 9.738], [1.54, 2.661, 9.738], [-3.076, 3.549, 10.397], [0.001, 3.549, 10.396], [-1.537, 0.885, 10.396], [-0.002, 1.775, 12.133], [3.074, 1.775, 12.133], [-3.079, 1.775, 12.133], [3.072, 3.548, 13.424], [-0.004, 3.548, 13.424], [-3.081, 3.548, 13.424], [-0.003, 5.323, 14.697], [-1.541, 2.658, 14.697], [1.536, 2.658, 14.697], [1.534, 4.434, 16.95], [-1.543, 4.434, 16.95], [-0.004, 1.769, 16.95], [-0.001, 5.318, 19.204], [1.537, 2.654, 19.204], [-1.539, 2.654, 19.204], [-3.079, 3.541, 20.46], [3.075, 3.541, 20.46], [-0.002, 3.541, 20.46], [1.538, 4.429, 21.713], [-1.538, 4.429, 21.713], [-0.0, 1.765, 21.713], [-0.005, 5.317, 23.969], [1.534, 2.653, 23.969], [-1.543, 2.653, 23.969], [1.533, 4.43, 26.225], [-1.544, 4.43, 26.225], [-0.005, 1.765, 26.225], [-3.082, 3.542, 27.481], [3.072, 3.542, 27.481], [-0.005, 3.542, 27.481], [-0.004, 5.317, 28.735], [1.534, 2.652, 28.735], [-1.542, 2.652, 28.735], [1.533, 4.428, 30.99], [-1.544, 4.428, 30.99], [-0.005, 1.764, 30.99]]}, "structure_relaxed_in_r2scan": {"lattice_angstrom": [[4.615, 2.664, 0.0], [-4.615, 2.664, 0.0], [-1.542, 0.873, 48.245]], "species": ["Nb", "Nb", "Nb", "C", "C", "C", "Nb", "Nb", "Nb", "Si", "Si", "Si", "C", "C", "C", "Si", "Si", "Si", "C", "C", "C", "Si", "Si", "Si", "C", "C", "C", "Si", "Si", "Si", "C", "C", "C", "Si", "Si", "Si", "C", "C", "C", "Si", "Si", "Si", "C", "C", "C", "Si", "Si", "Si", "C", "C", "C", "Si", "Si", "Si", "C", "C", "C", "Si", "Si", "Si", "C", "C", "C", "Nb", "Nb", "Nb", "C", "C", "C", "Nb", "Nb", "Nb", "Al", "Al", "Al", "Nb", "Nb", "Nb", "C", "C", "C", "Nb", "Nb", "Nb", "Al", "Al", "Al", "Nb", "Nb", "Nb", "C", "C", "C", "Nb", "Nb", "Nb", "Al", "Al", "Al"], "cartesian_positions_angstrom": [[-0.0, 1.782, -14.99], [1.538, 4.446, -14.99], [-1.538, 4.446, -14.99], [-1.538, 2.667, -13.754], [4.615, 2.667, -13.754], [1.538, 2.667, -13.754], [-1.538, 0.888, -12.48], [1.538, 0.888, -12.48], [-0.0, 3.553, -12.48], [1.538, 4.442, -10.387], [-0.0, 1.778, -10.387], [-1.539, 4.442, -10.387], [3.076, 3.554, -9.744], [1.538, 0.89, -9.744], [-0.0, 3.554, -9.744], [3.076, 3.554, -7.863], [1.538, 0.89, -7.863], [-0.0, 3.554, -7.863], [-1.539, 2.666, -7.243], [-0.0, 0.002, -7.243], [1.538, 2.666, -7.243], [-1.539, 2.665, -5.347], [-0.0, 0.0, -5.347], [1.538, 2.665, -5.347], [1.538, 0.888, -4.718], [-1.539, 0.888, -4.718], [-0.0, 3.553, -4.718], [1.538, 0.888, -2.831], [-1.538, 0.888, -2.831], [0.0, 3.553, -2.831], [0.0, 1.776, -2.204], [1.538, 4.441, -2.204], [-1.538, 4.441, -2.204], [0.0, 1.776, -0.317], [1.538, 4.441, -0.317], [-1.538, 4.441, -0.317], [-1.538, 2.664, 0.307], [0.0, 0.0, 0.307], [1.538, 2.664, 0.307], [-1.538, 2.664, 2.2], [0.0, 0.0, 2.2], [1.538, 2.664, 2.2], [0.0, 1.776, 2.831], [1.538, 4.441, 2.831], [-1.538, 4.441, 2.831], [0.0, 1.774, 4.717], [1.538, 4.439, 4.717], [-1.538, 4.439, 4.717], [1.538, 0.886, 5.345], [-1.538, 0.886, 5.345], [0.0, 3.551, 5.345], [-0.001, 3.55, 7.231], [1.538, 0.886, 7.231], [-1.539, 0.886, 7.231], [-0.001, -0.002, 7.854], [1.538, 2.662, 7.854], [-1.539, 2.662, 7.854], [-4.616, 2.661, 9.749], [-1.54, 2.661, 9.749], [1.537, 2.661, 9.749], [-3.078, 3.55, 10.385], [-0.001, 3.55, 10.385], [-1.54, 0.886, 10.385], [-0.002, 1.768, 12.177], [3.074, 1.768, 12.177], [-3.079, 1.768, 12.177], [3.074, 3.546, 13.449], [-0.002, 3.546, 13.449], [-3.079, 3.546, 13.449], [-0.003, 5.329, 14.734], [-1.541, 2.664, 14.734], [1.536, 2.664, 14.734], [1.536, 4.432, 16.97], [-1.541, 4.432, 16.97], [-0.003, 1.768, 16.97], [-0.003, 5.327, 19.22], [1.535, 2.663, 19.22], [-1.541, 2.663, 19.22], [-3.08, 3.543, 20.478], [3.074, 3.543, 20.478], [-0.003, 3.543, 20.478], [1.535, 4.424, 21.736], [-1.542, 4.424, 21.736], [-0.003, 1.76, 21.736], [-0.004, 5.318, 23.987], [1.535, 2.653, 23.987], [-1.542, 2.653, 23.987], [1.534, 4.424, 26.239], [-1.542, 4.424, 26.239], [-0.004, 1.76, 26.239], [-3.08, 3.542, 27.496], [3.073, 3.542, 27.496], [-0.004, 3.542, 27.496], [-0.004, 5.322, 28.754], [1.534, 2.658, 28.754], [-1.542, 2.658, 28.754], [1.534, 4.431, 31.006], [-1.542, 4.431, 31.006], [-0.004, 1.766, 31.006]]}}], "notes_on_the_results": {"notes": ["the search could add or remove atoms at the chemical potentials given, as if from a reservoir, and the interface energy includes what that gained; had the two crystals been their only source, with pure elements left over, the same cells would give 1.54 J/m², or less if those elements reacted in turn"]}, "run_times": ["structure search with the learned potential PET-MAD, 2 runs (99 to 195 atoms): 464 to 1,021 s each on 16 vCPUs (AMD EPYC).", "r²SCAN relaxation in our DFT code (99 atoms): 161 s on 16 vCPUs (Intel Xeon).", "r²SCAN single point in our DFT code (99 atoms): 267 s on 16 vCPUs (Intel Xeon)."]}